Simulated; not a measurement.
{"formula": "TaVO5", "space_group": "P2_1/c", "property": "point defect", "of": {"defect": "interstitial O"}, "method": {"name": "HSE06 supercell at one k-point, with the atoms held where r²SCAN left them after a search in PBEsol, and corrected for its size", "program": "VASP 6.6.1, with our DFT code for the band gap and the permittivities, and pydefect 0.10.1 for the correction", "known_error": "This sort of defect wasn't checked systematically, but donors' levels deeper than 0.1 eV were 0.3 eV from measured ones on average, and anion vacancies' 0.5 eV."}, "notes": ["Charges from +2 to −2 were calculated, in a supercell of 112 atoms whose images lie 11.1 Å apart. There, at one mean-value k-point, away from Γ, VASP relaxed 16 defect structures with PBEsol, and then, with r²SCAN, the best at each charge that the defect held. A relaxation stops, often at its first step in the second functional, once it is predicted to gain under 4 meV more in the first or 8 meV in the second, and that gain is counted. One that runs out of steps may have up to 50 meV left. The size correction (after Kumagai and Oba) uses a static permittivity of 25 to 44 by axis.", "VASP then ran HSE06 on six of the defect's structures and on the perfect cell, with the atoms held. Those are the states that were stable in r²SCAN or might become so, and the hybrid hasn't tested any other charge. The valence-band top is the perfect cell's highest level, moved by r²SCAN's step from its k-point to the true top, and the gap of 3.6 eV is HSE06's by our DFT code. These values leave out spin–orbit coupling, which hardly changes the ground state's gap.", "Each charge's spin was chosen at a k-point that splits degenerate levels, and in PBEsol unless another came close there, so a higher one may be the true one. Only its likeliest places were calculated, so a lower one may have been missed. Only the nearest neighbours are listed, so longer bonds may be left out.", "The remaining notes are on the crystal's structure and ground state.", "In our tests on thirteen oxides of pentavalent V, the gap in r²SCAN was from 13% narrower than the measured one to 30% wider, and more often wider."], "caution": "Some of these results are doubtful; see the notes after them.", "values": {"host_band_gap_eV": 3.6, "stable_charges": [2, 1, 0, -2], "transition_levels": [{"charges": "+2/+1", "above_valence_band_eV": 0.71, "below_conduction_band_eV": 2.89}, {"charges": "+1/0", "above_valence_band_eV": 1.77, "below_conduction_band_eV": 1.83}, {"charges": "0/-2", "above_valence_band_eV": 2.12, "below_conduction_band_eV": 1.49}]}, "structure": {"cell": {"a": 13.778, "b": 5.53, "c": 13.901, "beta": 120.34}, "sites": [["Ta", "4e", 0.0587, 0.2472, 0.3578], ["Ta", "4e", 0.4413, 0.7486, 0.7991], ["V", "4e", 0.1544, 0.7406, 0.562], ["V", "4e", 0.3457, 0.2424, 0.9076], ["O", "4e", 0.0054, 0.5197, 0.2604], ["O", "4e", 0.0768, 0.7452, 0.1268], ["O", "4e", 0.1194, 0.5251, 0.9724], ["O", "4e", 0.128, 0.0237, 0.9925], ["O", "4e", 0.2045, 0.248, 0.3654], ["O", "4e", 0.2953, 0.7425, 0.1611], ["O", "4e", 0.3749, 0.522, 0.3669], ["O", "4e", 0.378, 0.0234, 0.3509], ["O", "4e", 0.423, 0.2371, 0.5499], ["O", "4e", 0.4971, 0.0192, 0.757]], "relaxed_in": "r²SCAN", "starting_structure": "a calculated one from the Materials Project"}, "ground_state": {"method": "r²SCAN", "program": "our DFT code", "energy_above_hull_meV_per_atom": 0, "magnetic_order": "none"}, "notes_on_the_results": {"notes": ["As the Fermi level rises through the gap, the defect's charge goes from +2 to +1, then 0, then −2. (+2/+1) lies 0.71 eV above the valence-band top and 2.89 eV below the conduction-band bottom. (+1/0) lies 1.77 eV above the valence-band top and 1.83 eV below the conduction-band bottom. (0/−2) lies 2.12 eV above the valence-band top and 1.49 eV below the conduction-band bottom. It takes more than one electron at once (negative U), and there the charge −1 lies 0.81 eV higher.", "Counting from the valence-band top, the study from r²SCAN's energies, in the same gap, has (+2/+1) at 0.61 eV; (+1/0) at 1.57 eV; (0/−2) at 2.08 eV.", "At a charge of −2, it has 1 V at 1.62 Å, and one V atom has moved 0.7 Å towards it. At a charge of 0, it has 1 O at 1.52 Å, and one O atom has moved 0.7 Å away from it. At a charge of +1, with one unpaired electron and 94% of the atoms' spin on two O, it has 1 O at 1.36 Å. At a charge of +2, it has 2 O at 1.44 to 1.49 Å.", "At a charge of +1, HSE06 leaves a force of 1.8 eV/Å, net of any in the perfect cell, on an atom, so that state might gain up to some tenths of an eV by relaxing.", "In the study in r²SCAN, the last hole at a charge of +2 is bound hardly more deeply, if at all, than one that traps itself in the perfect crystal, which gains 0.56 eV with its self-interaction avoided. So it may belong or pass to the host, and that charge may not be stable. In such a compound of Ta and V, HSE06's gap may be too wide as well as too narrow, and the levels' depths err with it."]}, "run_times": {"this_property": ["Our DFT code, HSE06 single point (56 atoms, 8 k-points): 3.6 min on 32 vCPUs (AMD EPYC).", "Our DFT code, r²SCAN single point with band energies (56 atoms, 30 k-points, bands at 4 k-points): 22 s on 16 vCPUs (AMD EPYC).", "Our DFT code, r²SCAN DFPT Γ-point phonons, permittivity and Born charges with their ground state (56 atoms, 16 k-points, further k-points of its own for the field's response): 8.1 min on 16 vCPUs (AMD EPYC).", "pydefect, finite-size charge corrections, 29 runs: 2 to 6 s each on 4 vCPUs, summing to 76 s.", "Its runs, timed or not, include those on the perfect crystal, and the semilocal search for the defect's structures."]}}